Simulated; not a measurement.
{"formula": "PdAuF6", "space_group": "P-1", "property": "relaxed structure and formation energy", "method": {"name": "r²SCAN", "program": "dft", "known_error": "On layered and molecular crystals in our tests, it missed measured formation enthalpies by 0.09 eV per atom on average, and without dispersion forces made volumes 4% too large. Its competing phases and elements may have used any of our builds. Put on one zero, their energies agreed within 0.13 meV per atom in nine of ten, but about one magnetic run in fifty ended in another state."}, "notes": ["DFT took every step of the relaxation. No distortion of lower symmetry was looked for, except any that an order of spins or orbitals brings, so the crystal may be unstable against one.", "The values with spin–orbit coupling rest on a further run, with no atom moved and the spins started along c. All the others leave it out.", "The hull is built from a list of measured and predicted phases of these elements, in the same method. Most of those were relaxed by a learned potential and then loosely by DFT, which in a few left the potential's cell as it was.", "In our tests the cohesive energies of 22 transition metals missed by 0.4 eV per atom on average, and a compound carries its elements' errors in proportion.", "A label such as F1 counts that element's sites, in the structure's order.", "The formation energy is relative to fcc Pd (ferromagnetic in r²SCAN, unlike the real metal; the moments lower that metal by about 10 meV per Pd atom), fcc Au and F₂ molecules.", "Our list of phases has no other structure of this formula, so none was compared.", "Its gap is called direct or indirect in the zone of the magnetic cell, which is twice as large as the crystal's primitive cell and folds its bands.", "With spin–orbit coupling a gap in r²SCAN is usually too narrow, so it needn't be nearer the real one than the gap without.", "r²SCAN can choose the wrong magnetic order, or give one to a crystal that really has none."], "caution": "Some of these results are doubtful; see the notes after them.", "structure": {"cell": {"a": 5.225, "b": 4.92, "c": 5.384, "alpha": 70.69, "beta": 69.62, "gamma": 59.08}, "sites": [["Pd", "1a", 0, 0, 0], ["Au", "1h", 0.5, 0.5, 0.5], ["F", "2i", 0.072, 0.7392, 0.7569], ["F", "2i", 0.2457, 0.61, 0.2237], ["F", "2i", 0.3549, 0.0493, 0.7775]], "relaxed_in": "r²SCAN", "before_relaxation": {"source": "a calculated one from the Alexandria database", "space_group": "P-1", "cell": {"a": 5.241, "b": 5.247, "c": 5.768, "alpha": 63.7, "beta": 63.26, "gamma": 60.39}, "sites": [["Pd", "1a", 0, 0, 0], ["Au", "1h", 0.5, 0.5, 0.5], ["F", "2i", 0.0949, 0.7605, 0.763], ["F", "2i", 0.2374, 0.6253, 0.2356], ["F", "2i", 0.3769, 0.0972, 0.7615]]}}, "values": {"formation_energy_eV_per_atom": -1.264, "energy_above_hull_meV_per_atom": 53, "cohesive_energy_eV_per_atom": 2.86, "band_gap_eV": 0.56, "gap_is_direct": false, "least_direct_gap_eV": 0.82, "density_g_per_cm3": 6.34, "volume_Å3_per_atom": 13.66, "magnetic_order": "antiferromagnetic", "kind_of_order_is_decided_in_this_method": true, "net_moment_μB_per_formula_unit": 0.0, "formation_energy_with_spin_orbit_eV_per_atom": -1.272, "band_gap_with_spin_orbit_eV": 0.42, "dimensions_of_bonding": 2, "is_polar": false, "nearest_neighbours_Å": {"Pd–F": 1.91, "Au–F": 2.09}, "neighbours": {"Pd": "6 F (2 at 1.91, 2 at 1.94 and 2 at 1.95 Å) [PdF₆ octahedron]", "Au": "6 F (2 at 2.09, 2 at 2.13 and 2 at 2.54 Å)", "F1": "1 Pd at 1.94 Å and 1 Au at 2.13 Å (Pd–F–Au 125°)", "F2": "1 Pd at 1.95 Å and 1 Au at 2.09 Å (Pd–F–Au 136°)", "F3": "1 Pd at 1.91 Å and 1 Au at 2.54 Å (Pd–F–Au 139°)"}, "shortest_distances_of_other_pairs_Å": {"Pd–Au": 3.61}, "lowest_mixture_of_other_formulas": [{"formula": "AuF3", "space_group": "P6_122", "share_of_atoms": 0.5, "formation_energy_eV_per_atom": -1.152, "structure_is_from": "the Materials Project"}, {"formula": "PdF3", "space_group": "R-3", "share_of_atoms": 0.5, "formation_energy_eV_per_atom": -1.483, "structure_is_from": "our own calculations"}], "energy_above_that_mixture_meV_per_atom": 53, "lower_form_from_a_second_start": {"space_group": "P-1", "cell": {"a": 4.984, "b": 5.085, "c": 5.432, "alpha": 73.72, "beta": 70, "gamma": 59.55}, "sites": [["Pd", "1a", 0, 0, 0], ["Au", "1h", 0.5, 0.5, 0.5], ["F", "2i", 0.0863, 0.7138, 0.7477], ["F", "2i", 0.2636, 0.6067, 0.2357], ["F", "2i", 0.3703, 0.0401, 0.7784]]}}, "notes_on_the_results": {"notes": ["Through its 6 F, Pd shares corners with 6 Au. Through its 6 F, Au shares corners with 6 Pd.", "The strongest bonds, judged by their lengths, form layers, and the shortest contact between those is Au–F at 2.54 Å.", "Started from a learned potential's guess instead, DFT relaxes the crystal into another form, with space group P-1 and 13.82 Å³ per atom, which is 9 meV per atom lower, and which the energy above the hull doesn't count. That form is antiferromagnetic, with moments of up to 0.59 μB within atomic spheres.", "Neighbours in that form: Pd has 6 F (2 at 1.90, 2 at 2.06 and 2 at 2.10 Å) [PdF₆ octahedron, uneven bonds, angles 87 to 93°]. Au has 6 F (2 at 1.95, 2 at 1.97 and 2 at 2.66 Å) [AuF₄ square; 2 more F at 3.18 Å]. F1 has 1 Au at 1.97 Å and 1 Pd at 2.06 Å (Au–F–Pd 125°). F2 has 1 Au at 1.95 Å and 1 Pd at 2.10 Å (Au–F–Pd 139°). F3 has 1 Pd at 1.90 Å and 1 Au at 2.66 Å (Pd–F–Au 136°). The shortest Pd–Au distance is 3.59 Å.", "In that form the strongest bonds, judged by their lengths, form layers, and the shortest contact between those is Au–F at 2.66 Å.", "The other values and the later notes are of the crystal, and not of that form.", "Without a U, the gap in r²SCAN of a compound with moments on an open d shell can be several times too narrow."]}, "run_times": {"relaxation_and_ground_state": ["The learned potential PET-MAD, first guess at the structure, which DFT may not use (8 atoms): 16 s on 4 vCPUs (AMD EPYC).", "r²SCAN single point, 18 runs (8 atoms): from 8 s (120 k-points, light settings) to 17 s (144 k-points, spin-polarised, light settings) on 4 vCPUs (AMD EPYC), summing to 4.2 min.", "r²SCAN single point, 24 runs (spin-polarised): from 7 s (16 atoms, 60 k-points, light settings) to 19 s (32 atoms, 30 k-points, light settings) on 16 vCPUs (AMD EPYC), summing to 4.1 min.", "r²SCAN relaxation, 13 runs: from 8 s (8 atoms, 96 k-points, spin-polarised, 2 steps) to 58 s (8 atoms, 384 k-points, spin-polarised, 17 steps) on 16 vCPUs, summing to 4.8 min.", "r²SCAN single point with band energies, 3 runs (16 atoms, spin-polarised): from 11 s (60 k-points, bands at 13 k-points) to 39 s (192 k-points, bands at 304 k-points) on 16 vCPUs (AMD EPYC), summing to 69 s.", "r²SCAN+SOC single point with band energies, 2 runs (16 atoms, 60 k-points): 79 s (bands at 13 k-points) and 8.4 min (with a search for the band edges over many further k-points) on 16 vCPUs (AMD EPYC).", "Together these used 5.6 vCPU-hours."]}}